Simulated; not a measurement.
{"formula": "VCoPd6", "space_group": "P4/mmm", "property": "altermagnetism and spin splitting", "method": {"name": "r²SCAN", "program": "dft", "known_error": "Its classing of a given order agreed with a second analysis for all 137 antiferromagnets in our tests, so it is as sure as the calculated order and structure."}, "notes": ["In the calculated order, spins are opposed in all of the Co–Co pairs at 3.86 Å and in all of the V–V pairs at 3.86 Å. The real crystal's pattern can be another.", "The remaining notes are on the crystal's structure and ground state.", "r²SCAN puts the magnetic metals Cr, Fe and Co too low in energy beside many of their compounds, so one that has been made can seem unstable, most of all where that element is among its competing phases.", "r²SCAN can give a metal moments that are too large, or that the real one lacks, and can choose the wrong order."], "values": {"is_altermagnet": false, "largest_spin_moment_within_a_sphere_μB": 2.31}, "structure": {"cell": {"a": 3.861, "c": 7.715}, "sites": [["V", "1a", 0, 0, 0], ["Co", "1b", 0, 0, 0.5], ["Pd", "1c", 0.5, 0.5, 0], ["Pd", "1d", 0.5, 0.5, 0.5], ["Pd", "4i", 0, 0.5, 0.2472]], "relaxed_in": "r²SCAN", "starting_structure": "a calculated one from the Alexandria database"}, "ground_state": {"method": "r²SCAN", "program": "dft", "energy_above_hull_meV_per_atom": 31, "magnetic_order": "antiferromagnetic"}, "notes_on_the_results": {"notes": ["It isn't an altermagnet, since a translation takes one spin's atoms to the other's, which makes the two spins' bands the same at every k-point. None of the orders that were searched is one."]}}